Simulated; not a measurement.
{"formula": "VS", "space_group": "Cmcm", "property": "lattice thermal conductivity", "of": {"temperature_K": 600}, "method": {"name": "the phonons' Boltzmann equation with three-phonon, four-phonon and isotope scattering but none by spins, and wave-like tunnelling between branches, on forces from r²SCAN", "program": "The DFT code, phono3py 4.13 and FourPhonon 1.3, with our own scripts for the force constants", "known_error": "In our test of r²SCAN near 300 K on 44 crystals that are bonded in three dimensions, it lay typically 13% above single crystals' measured values and 50% above polycrystals', and one in ten was off by a factor of 2. None of those was a metal or a magnet, or held hydrogen."}, "notes": ["The conductivity is a mean over directions, for the perfect lattice as it is at 0 K, whether or not that survives to this temperature.", "The force constants were fitted to the forces in 48 randomly displaced supercells, with Born charges found by perturbation theory with PBEsol+U, on the crystal as relaxed in that.", "The strongest bonds set the cubic forces' share, which says little of a loosely held atom.", "The carriers' medians are weighted by the heat that each mode carries, and that of the free path needn't be the product of the other two. These medians follow whichever modes still carry the heat, so more scattering can raise them.", "Branches are counted from the lowest at each wavevector.", "The phonons' mesh has 4,114 wavevectors, and a listed mode's share of the heat is that of all its equivalent wavevectors together. The modes nearest Γ also stand for the longer waves that the mesh misses, so their shares, and those of the lowest frequencies, depend on the mesh.", "Tunnelling between branches is in the conductivity, and is left out of the shares of the heat and of the medians. Tunnelling isn't calculated again for any figure in grains, with one isotope or without four-phonon scattering.", "The grains' walls are taken to scatter every phonon.", "The heat capacity and the diffusivity too are the vibrations' alone.", "Wavevectors q are in the reciprocal axes of the conventional cell.", "The remaining notes are on the crystal's structure and ground state.", "The crystal's structure is within 0.1 Å of space group P6_3/mmc.", "r²SCAN can choose the wrong magnetic order, or give one to a crystal that really has none."], "caution": "The crystal's structure or ground state is in some doubt; see the notes after the results.", "structure": {"cell": {"a": 3.483, "b": 6.154, "c": 5.848}, "sites": [["V", "4a", 0, 0, 0], ["S", "4c", 0, 0.3296, 0.25]], "relaxed_in": "r²SCAN", "starting_structure": "a measured one from the Crystallography Open Database"}, "values": {"conductivity_W_per_m_K": 8.8, "conductivity_by_axis_W_per_m_K": {"a": 7.4, "b": 7.8, "c": 11}, "isotopically_pure_conductivity_W_per_m_K": 8.8, "conductivity_in_100_nm_grains_W_per_m_K": 6.2, "lattice_thermal_diffusivity_mm2_per_s": 3.4, "isochoric_heat_capacity_MJ_per_m3_K": 2.56, "heat_carriers": {"median_free_path_nm": 21, "median_speed_km_per_s": 3.6, "median_lifetime_ps": 5.3, "percent_of_heat_capacity_that_carries_half_the_heat": 2.0}, "frequency_below_which_heat_is_carried_cm-1": {"50%": 96, "90%": 193}, "percent_of_heat_by_frequency_cm-1": {"0 to 25": 7, "25 to 50": 16, "50 to 75": 14, "75 to 100": 16, "100 to 125": 14, "125 to 150": 10, "150 to 175": 9, "175 to 200": 7, "200 to 225": 4, "over 225": 4}, "percent_of_heat_by_branch": {"1": 36, "2": 17, "3": 30, "4": 6, "5": 5, "6": 3, "7 to 12": 4}, "modes_that_carry_the_most_heat": [{"branch": 3, "at": "q = (0, 0, 1/11)", "equivalent_wavevectors": 2, "frequency_cm-1": 34, "speed_km_per_s": 6.4, "lifetime_ps": 130, "percent_of_heat": 3.5}, {"branch": 3, "at": "q = (1/17, 0, 0)", "equivalent_wavevectors": 2, "frequency_cm-1": 32, "speed_km_per_s": 5.7, "lifetime_ps": 85, "percent_of_heat": 2.1}, {"branch": 1, "at": "q = (0, 1/11, 1/11)", "equivalent_wavevectors": 4, "frequency_cm-1": 24, "speed_km_per_s": 3.8, "lifetime_ps": 120, "percent_of_heat": 1.9}, {"branch": 3, "at": "q = (0, 1/11, 0)", "equivalent_wavevectors": 2, "frequency_cm-1": 27, "speed_km_per_s": 5.6, "lifetime_ps": 97, "percent_of_heat": 1.9}, {"branch": 3, "at": "q = (1/17, 1/11, 0)", "equivalent_wavevectors": 4, "frequency_cm-1": 47, "speed_km_per_s": 6.1, "lifetime_ps": 38, "percent_of_heat": 1.7}, {"branch": 1, "at": "q = (1/17, 0, 1/11)", "equivalent_wavevectors": 4, "frequency_cm-1": 23, "speed_km_per_s": 3.1, "lifetime_ps": 150, "percent_of_heat": 1.7}, {"branch": 1, "at": "q = (0, 1/11, 0)", "equivalent_wavevectors": 2, "frequency_cm-1": 19, "speed_km_per_s": 3.8, "lifetime_ps": 120, "percent_of_heat": 1.1}, {"branch": 1, "at": "q = (1/17, 1/11, 0)", "equivalent_wavevectors": 4, "frequency_cm-1": 23, "speed_km_per_s": 3.3, "lifetime_ps": 86, "percent_of_heat": 1.1}], "heat_capacity_weighted_anharmonic_linewidth_percent_of_frequency": 1.9, "cubic_forces_at_classical_thermal_displacements_percent_of_harmonic": 23, "four_phonon_percent_of_heat_carrying_phonons_scattering": 11, "tunnelling_percent_of_conductivity": 2}, "ground_state": {"method": "r²SCAN", "program": "dft", "energy_above_hull_meV_per_atom": 0, "magnetic_order": "antiferromagnetic"}, "notes_on_the_results": {"notes": ["The forces are those of the antiferromagnetic state that was calculated, at 0 K. Its spins then have less symmetry than the crystal, so the fit averages the force constants over their domains, and misses the harmonic forces by 8.1%. Heat that the spins carry is left out, and so is their scattering of phonons. That scattering would lower the lattice's part, above all where the spins are disordered. In our test at 300 K, MnF₂, MnO and MnTe, and NiO and Fe₂O₃ with a U, came out at 0.7 to 1.4 times their measured conductivities, but Cr₂O₃ at 3.4 times.", "The conductivity would be 12% higher without four-phonon scattering, and 1% higher in the relaxation-time approximation.", "Our own correction for the longest sound waves, which phono3py's mesh samples poorly, gives 8% of the conductivity.", "A separate calculation of its harmonic spectrum, by frozen waves, found no imaginary mode at its own wavevectors.", "The remaining notes are on the crystal's structure and ground state.", "Its volume ends 11% larger than in the measured structure from which it began, which is beyond the usual error.", "The crystal's relaxation began in space group Pnma with 8 atoms in the primitive cell, and ended within 0.03 Å of the higher symmetry of space group Cmcm.", "In its magnetic order, a distortion shifts atoms by up to 0.09 Å, which is averaged out in the structure that is given.", "Without a U, the gap in r²SCAN of a compound with moments on an open d shell can be several times too narrow."]}, "run_times": {"this_property": ["Drawing of randomly displaced supercells: 2 s on 4 vCPUs (AMD EPYC).", "r²SCAN single point, 52 runs (spin-polarised): from 12 s (48 atoms, 2×2×2 k-mesh) to 1.8 min (80 atoms, 18 k-points) on 16 vCPUs, summing to 30 min.", "PBEsol+U single point, 2 runs (16 atoms, spin-polarised): 8 s (36 k-points) and 10 s (150 k-points) on 4 vCPUs (AMD EPYC).", "PBEsol+U relaxation (16 atoms, 36 k-points, spin-polarised, 5 steps): 16 s on 4 vCPUs (AMD EPYC).", "PBEsol+U single point with band energies, 3 runs (16 atoms, 150 k-points, spin-polarised): from 7 s (bands at 34 k-points) to 17 s (bands at 74 k-points) on 16 vCPUs (AMD EPYC), summing to 33 s.", "PBEsol+U DFPT permittivity and Born charges with their ground state (16 atoms, 72 k-points, 8×8×8 k-mesh for the field's response in a reduced basis, spin-polarised): 2.7 min on 16 vCPUs (AMD EPYC).", "phono3py and FourPhonon, phonon Boltzmann transport with three-phonon scattering and randomly sampled four-phonon processes, after a fit of force constants to given forces (4 atoms, 4,114 three-phonon q-points): 9.4 min on 16 vCPUs (AMD EPYC).", "Together these used 11 vCPU-hours."]}}